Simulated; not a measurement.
{"formula": "Cs3PtO2", "space_group": "Pnnm", "property": "effective masses", "method": {"name": "r²SCAN+rVV10 without spin–orbit coupling or phonons, as the bare bands' conductivity masses, averaged over each edge's carriers at 300 K", "program": "The DFT code and BoltzTraP2 26.3.1"}, "notes": ["A carrier's mass is the harmonic mean over directions.", "The distance to the next band is the least at one k-point, among the states within 0.1 eV of the edge.", "The masses are averaged over magnetic domains.", "Spin–orbit coupling on its heavy atoms can change the masses markedly.", "The moments are held in their order, which a real crystal may have lost at 300 K. Another order, even of nearly the same energy, can halve or double a heavy mass.", "The remaining notes are on the crystal's structure and ground state.", "Without a U, the gap in r²SCAN+rVV10 of a compound with moments on an open d shell can be several times too narrow.", "The magnetic orders were compared without spin–orbit coupling, which is strong on Pt, and can change which is lowest.", "r²SCAN+rVV10 can choose the wrong magnetic order, or give one to a crystal that really has none."], "caution": "Some of these results are doubtful; see the notes after them.", "structure": {"cell": {"a": 6.224, "b": 11.477, "c": 4.733}, "sites": [["Cs", "2a", 0, 0, 0], ["Cs", "4g", 0.4173, 0.2291, 0], ["Pt", "2c", 0, 0.5, 0], ["O", "4g", 0.2373, 0.609, 0]], "relaxed_in": "r²SCAN+rVV10", "starting_structure": "a calculated one from the Open Quantum Materials Database"}, "values": {"electron_mass_mₑ": 6.8, "electron_masses_by_direction_mₑ": {"along a": 4.1, "along c": 6.1, "along b": 32}, "electron_density_of_states_mass_mₑ": 6.0, "effective_density_of_conduction_states_at_300_K_per_cm3": 3.6e+20, "distance_to_the_next_conduction_band_of_its_spin_eV": 0.0, "hole_mass_mₑ": 6.5, "hole_masses_by_direction_mₑ": {"along a": 4.7, "along c": 5.9, "along b": 13}, "hole_density_of_states_mass_mₑ": 8.4, "effective_density_of_valence_states_at_300_K_per_cm3": 6.1e+20, "distance_to_the_next_valence_band_of_its_spin_eV": 0.0}, "ground_state": {"method": "r²SCAN+rVV10", "program": "dft", "energy_above_hull_meV_per_atom": 0, "magnetic_order": "antiferromagnetic", "kind_of_order_is_decided_in_this_method": false}, "notes_on_the_results": {"notes": ["The gap of these bands, 0.25 eV, is well under HSE06's, 1.54, but HSE06 can overstate the gaps of such compounds, so either may be the nearer.", "The real crystal may be a metal, without these band edges.", "The magnetic cell is twice as large as the crystal's primitive cell. That folds the bands, so the next band can be the same one, brought from another wavevector.", "The remaining notes are on the crystal's structure and ground state.", "The magnetic order is undecided, since the lowest states are too close to rank with confidence.", "The gap depends on the order: in r²SCAN+rVV10 and on the same k-points, another state, with a net moment of 1.0 μB per formula unit, has a gap that is 0.15 eV narrower."], "on_the_method": {"known_error": "We have no test on magnets or on bands as narrow as its electrons' and holes', whose masses depend strongly on the functional, and whose real carriers often hop as small polarons."}}, "run_times": {"this_property": ["r²SCAN+rVV10 single point with band energies, 6 runs (24 atoms, 60 k-points, spin-polarised): from 24 s (bands at 1 k-point) to 2.8 min (bands at 320 k-points) on 16 vCPUs (AMD EPYC), summing to 9.9 min.", "BoltzTraP2, band interpolation and Boltzmann transport (24 atoms, 12 bands, 264 irreducible k-points): 5 s on 4 vCPUs (AMD EPYC).", "Together these used 2.6 vCPU-hours."]}}